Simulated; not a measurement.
{"material": "amorphous Al₈₇La₁₃ oxide", "family": "amorphous high-κ oxides", "design": {"base": "Al", "second": "La", "second_percent": 13, "third": null, "third_percent": 0, "fourth": null, "fourth_percent": 0, "nitrogen": 0}, "nominal_atomic_percent": {"Al": 34.8, "La": 5.2, "O": 60.0}, "method": "One cell of this glass, which learned potentials quenched from the melt and DFT then relaxed. One cell's values scatter about the glass's. Springs kept the hot anions from pairing. So fast a quench leaves more disorder than a real glass has, and the composition may really crystallise or unmix. VASP then calculated the cells in r²SCAN+rVV10 at one k-point, without spin. A cell counts as relaxed if no force is over 0.15 eV/Å. A learned potential proposes how the ions follow a strain or a field, and directions in which it slides are pinned. That can leave one cell's modulus a fifth too high. The moduli are Voigt's averages, an upper bound. Neighbours are counted within 1.32 times the cation's usual distance to its three nearest anions, and their means are over the cations. The mean bond length averages each kind of bond's median. The formation energy is from the elements' crystals and molecules, whose runs had their own cutoff and k-meshes, with no correction. ε∞ and the Born charges are plain r²SCAN's. The spectrum is VASP's r²SCAN+U, with a U of 3 eV on La's 4f shell, in Dudarev's form. It is of independent electrons on a 2×2×2 mesh, with the empty bands raised by HSE06's shift from r²SCAN+U's levels. Tauc's line is fitted where α is 30,000 to 200,000 per cm, and no gap is given where it ends well below the cells' lowest transitions. The index is at 633 nm, from ε∞ in a finite field, with that spectrum's dispersion.", "check_against_measurements": {"summary": "Against measurements on dense films and bulk glasses of oxides and oxynitrides, this method's mean error, and its root-mean-square error in a change, were: density 1% low and 5% (45 cases); Young's modulus 18% low and 21% (29 cases); index 1% high and 3% (34 cases); dielectric constant κ 3% low and 37% (76 cases); Tauc gap 13% low and 23% (31 cases, and 1 with no value). Over amorphous materials of all sorts, they were 1% high and 2% for 50 bond lengths, and 1% high and 13% for 53 coordination numbers. No formation energy or thermal conductivity was compared. Those cases had no U on La, so the Tauc gap and the index with it haven't been compared with measurements.", "properties": {"density": {"bar": "met", "least_change_taken_as_resolved": "12%"}, "Young's modulus": {"bar": "missed, with an error in a change of 21% (23% among films), against a bar of 11% and 64% for predicting no change", "least_change_taken_as_resolved": "26%"}, "refractive index": {"bar": "missed, with an error in a change of 4.1% among films, against a bar of 3.5% and 19% for predicting no change", "least_change_taken_as_resolved": "7%"}, "dielectric constant κ": {"bar": "missed, with an error in a change of 37% (45% among films), against a bar of 15% and 90% for predicting no change", "least_change_taken_as_resolved": "57%"}, "Tauc gap": {"bar": "missed, with an error in a change of 23%, against a bar of 9% and 39% for predicting no change", "least_change_taken_as_resolved": "26%"}, "mean bond length": {"bar": "missed, with an error in a change of 2.7% among films, against a bar of 2% and 22% for predicting no change", "least_change_taken_as_resolved": "4%"}, "mean coordination number": {"bar": "missed, with an error in a change of 13% (15% among films), against a bar of 10% and 69% for predicting no change", "least_change_taken_as_resolved": "17%"}}}, "atoms_in_the_cell": {"Al": 35, "La": 5, "O": 60}, "density_g_per_cm3": 3.644, "youngs_modulus_gpa": 124.836, "mean_coordination": 4.75, "mean_bond_length_angstrom": 1.916, "formation_energy_ev_per_atom": -3.289, "static_dielectric_constant": 10.374, "refractive_index": 1.724, "tauc_gap_ev": 5.793, "bulk_modulus_gpa": 106.262, "shear_modulus_gpa": 47.859, "electronic_dielectric_constant": 2.924, "hse06_gap_between_levels_at_gamma_ev": 5.522, "failures": [], "structure_from_the_learned_potential": {"cubic_cell_side_angstrom": 10.567, "positions_angstrom": {"Al": [[0.71, 8.69, 6.352], [4.693, 9.035, 0.403], [5.577, 8.344, 5.314], [3.759, 9.535, 3.028], [7.844, 9.089, 2.892], [4.016, 6.505, 2.677], [6.06, 3.92, 1.644], [10.28, 7.633, 3.597], [0.578, 0.787, 6.906], [7.593, 3.595, 4.208], [2.536, 4.047, 3.511], [1.904, 3.2, 8.319], [5.13, 5.466, 5.232], [7.726, 6.605, 4.842], [0.059, 3.056, 5.592], [3.958, 9.382, 8.509], [7.603, 7.888, 10.547], [9.894, 4.098, 10.03], [3.53, 10.566, 5.908], [9.484, 9.671, 8.616], [4.818, 2.482, 4.23], [9.045, 5.236, 7.334], [8.665, 5.462, 1.923], [0.268, 7.017, 9.109], [6.338, 10.543, 8.034], [1.901, 1.218, 3.84], [6.144, 0.871, 2.032], [8.298, 2.34, 7.92], [5.828, 5.951, 10.523], [8.303, 1.226, 10.449], [1.196, 5.725, 1.399], [4.814, 6.539, 7.863], [2.65, 5.457, 9.789], [7.26, 7.602, 7.509], [0.498, 1.298, 10.111]], "La": [[1.855, 5.778, 6.093], [8.602, 0.601, 5.034], [1.211, 9.168, 0.896], [3.44, 2.316, 0.606], [5.54, 3.567, 8.24]], "O": [[4.768, 10.349, 1.739], [8.678, 2.831, 9.647], [9.407, 9.159, 3.697], [1.316, 3.979, 4.676], [8.158, 0.319, 8.892], [8.074, 8.956, 1.217], [0.488, 1.236, 4.893], [9.133, 2.954, 4.529], [8.939, 6.359, 3.506], [3.477, 2.758, 8.924], [2.437, 5.651, 2.801], [6.659, 9.245, 6.746], [9.802, 0.797, 0.611], [6.811, 5.091, 4.731], [6.451, 2.38, 4.777], [7.623, 4.066, 2.437], [6.025, 6.909, 6.243], [0.799, 7.658, 4.947], [6.669, 1.657, 7.558], [6.939, 8.074, 4.122], [5.83, 7.721, 0.292], [3.933, 7.979, 7.466], [5.935, 4.088, 10.482], [8.508, 6.736, 6.477], [2.176, 10.227, 3.086], [6.441, 6.371, 8.622], [4.438, 6.841, 4.358], [4.163, 4.123, 4.332], [4.261, 5.933, 9.497], [2.365, 4.46, 0.618], [2.359, 2.512, 2.728], [1.461, 2.359, 6.899], [9.57, 1.844, 6.839], [5.473, 9.839, 9.438], [4.411, 0.121, 7.38], [3.521, 1.396, 4.801], [1.97, 4.945, 8.279], [5.264, 2.452, 2.447], [10.146, 4.808, 1.117], [1.895, 10.055, 6.399], [0.449, 7.215, 2.096], [4.364, 5.14, 6.806], [3.704, 8.106, 1.987], [0.344, 0.362, 8.652], [8.124, 8.323, 8.869], [0.875, 7.421, 7.538], [5.165, 5.485, 1.8], [9.739, 5.567, 8.987], [10.373, 8.579, 9.731], [7.83, 4.002, 7.443], [7.136, 0.111, 3.215], [0.683, 2.995, 9.626], [3.167, 9.051, 10.039], [7.747, 6.177, 0.595], [4.397, 9.514, 4.702], [6.791, 1.484, 0.604], [9.888, 9.711, 6.771], [10.38, 4.615, 6.478], [1.47, 6.645, 10.372], [1.927, 0.792, 0.357]]}}, "structure_relaxed_by_dft": {"cubic_cell_side_angstrom": 10.58, "positions_angstrom": {"Al": [[0.707, 8.699, 6.36], [4.702, 9.048, 0.404], [5.583, 8.353, 5.314], [3.758, 9.543, 3.026], [7.841, 9.096, 2.902], [4.016, 6.512, 2.678], [6.068, 3.937, 1.645], [10.292, 7.647, 3.601], [0.58, 0.789, 6.911], [7.601, 3.604, 4.215], [2.533, 4.055, 3.515], [1.92, 3.212, 8.328], [5.14, 5.475, 5.233], [7.744, 6.615, 4.853], [0.056, 3.057, 5.607], [3.95, 9.393, 8.521], [7.612, 7.901, 10.556], [9.911, 4.098, 10.051], [3.528, 10.57, 5.91], [9.49, 9.682, 8.622], [4.817, 2.488, 4.229], [9.052, 5.232, 7.354], [8.675, 5.472, 1.926], [0.267, 7.02, 9.121], [6.32, 10.554, 8.028], [1.902, 1.223, 3.845], [6.143, 0.87, 2.037], [8.314, 2.301, 7.958], [5.839, 5.963, 10.526], [8.327, 1.204, 10.48], [1.198, 5.741, 1.403], [4.824, 6.548, 7.862], [2.66, 5.477, 9.802], [7.267, 7.616, 7.514], [0.504, 1.304, 10.112]], "La": [[1.847, 5.78, 6.096], [8.619, 0.618, 5.027], [1.213, 9.187, 0.88], [3.435, 2.331, 0.608], [5.568, 3.587, 8.238]], "O": [[4.769, 10.361, 1.74], [8.712, 2.813, 9.683], [9.408, 9.166, 3.703], [1.316, 3.978, 4.689], [8.185, 0.34, 8.897], [8.062, 8.975, 1.222], [0.492, 1.242, 4.907], [9.141, 2.965, 4.546], [8.958, 6.364, 3.514], [3.496, 2.775, 8.938], [2.432, 5.664, 2.814], [6.667, 9.258, 6.746], [9.838, 0.768, 0.608], [6.826, 5.099, 4.756], [6.452, 2.394, 4.779], [7.629, 4.083, 2.447], [6.024, 6.924, 6.258], [0.798, 7.668, 4.954], [6.672, 1.653, 7.575], [6.948, 8.075, 4.128], [5.838, 7.733, 0.281], [3.937, 7.988, 7.479], [5.951, 4.097, 10.493], [8.515, 6.732, 6.492], [2.178, 10.246, 3.084], [6.456, 6.376, 8.63], [4.453, 6.851, 4.358], [4.165, 4.134, 4.331], [4.275, 5.939, 9.501], [2.376, 4.488, 0.624], [2.364, 2.517, 2.737], [1.463, 2.363, 6.916], [9.588, 1.842, 6.854], [5.47, 9.858, 9.447], [4.415, 0.108, 7.38], [3.525, 1.394, 4.807], [1.982, 4.959, 8.29], [5.27, 2.463, 2.444], [10.161, 4.82, 1.122], [1.892, 10.064, 6.401], [0.455, 7.237, 2.098], [4.373, 5.143, 6.805], [3.717, 8.114, 1.983], [0.344, 0.358, 8.658], [8.114, 8.352, 8.877], [0.865, 7.427, 7.546], [5.169, 5.499, 1.796], [9.76, 5.566, 9.003], [10.368, 8.579, 9.738], [7.86, 3.976, 7.478], [7.118, 0.099, 3.233], [0.698, 3.005, 9.639], [3.172, 9.062, 10.057], [7.758, 6.191, 0.596], [4.393, 9.515, 4.706], [6.811, 1.469, 0.613], [9.896, 9.719, 6.777], [10.393, 4.609, 6.5], [1.468, 6.658, 10.383], [1.941, 0.799, 0.335]]}}, "run_times": ["melt and quench on the learned potential PET-MAD-S 1.6 (with VASP's single points, to correct its pressure), 6 runs (100 atoms): 4,754 to 7,285 s each on 4 vCPUs (AMD EPYC).", "r²SCAN+rVV10 relaxation in VASP, 6 runs (100 atoms): 277 to 762 s each on 16 vCPUs (AMD EPYC, Intel Xeon).", "r²SCAN response to a field in VASP, 4 runs (100 atoms): 789 to 1,245 s each on 16 vCPUs (AMD EPYC, Intel Xeon).", "r²SCAN+rVV10 force constants in VASP, 4 runs (100 atoms): 609 to 1,148 s each on 16 vCPUs (AMD EPYC, Intel Xeon).", "r²SCAN+rVV10 elastic constants in VASP, 6 runs (100 atoms): 857 to 1,275 s each on 16 vCPUs (AMD EPYC, Intel Xeon).", "HSE06 levels in VASP, 4 runs (100 atoms): 138 to 175 s each on 16 vCPUs (AMD EPYC, Intel Xeon).", "r²SCAN+U levels in VASP, 4 runs (100 atoms): 118 to 319 s each on 4 vCPUs (AMD EPYC, Intel Xeon).", "r²SCAN+U optical spectrum in VASP, 4 runs (100 atoms): 445 to 734 s each on 16 vCPUs (AMD EPYC)."]}